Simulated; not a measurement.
{"title": "Selective deposition: binding and first reactions of SiMe₃(NEt₂) [(diethylamino)trimethylsilane] on amorphous Al₂O₃ with 7.2 OH per nm²", "notation": "A star marks what is bound to the surface. Me is methyl and NEt₂ is diethylamido.", "series": [{"series": "Selective deposition: SiMe₃(NEt₂) [(diethylamino)trimethylsilane] on each surface", "what_changes": "the surface"}, {"series": "Selective deposition: each inhibitor on amorphous Al₂O₃ with 7.2 OH per nm²", "what_changes": "the inhibitor"}], "method": {"slab": "The slab was cut from a glass that the learned potential PET-MAD-S 1.6 quenched from the melt, and that r²SCAN+rVV10 relaxed to zero stress. Its lower part is held, and carries three split water molecules. That potential placed the water, and annealed the slab, and r²SCAN+rVV10 then chose among several forms. For this record DFT relaxed all but the 52 held atoms of the slab's 111 (Al₃₆H₁₄O₆₁), in a periodic cell of 10.36 by 10.70 Å at 90° (1.11 nm²) that is 32.5 Å high.", "dft": "Plane-wave PAW DFT, with a cutoff of 540 eV (around which the plane waves fade out), the Γ point alone, Gaussian smearing of 0.01 eV and a dipole correction. Each gas is one molecule in a box, at the same cutoff. Structures were converged on r²SCAN+rVV10's own forces, to 0.03 eV/Å unless a doubt says otherwise, by our optimiser, in which a learned potential only chooses the next point. Each energy is then a single point with a search for lower electronic states, magnetic ones included. The values in HSE06-D3(BJ), optB88-vdW, rev-vdW-DF2 and ωB97M-V are such single points on r²SCAN+rVV10's structures, and not those methods' own minima or saddles.", "search_for_poses": "Poses of the whole molecule were proposed by the learned potential PET-MAD-S 1.6.0 and another learned potential, from 240 starts and by brief heating. DFT relaxed 6 of the lowest. The bound state is the lowest that stayed whole, of those and of the reactions' own starts, and a lower one may exist.", "search_for_reactions": "The sorts of reaction were chosen by rule, from the molecule's groups and the face's sites. Each was searched with the potential PET-MAD (PET-MAD-S 1.6, learned from r²SCAN without spin), with D3(BJ) added, from many docked starts at a few sites of each kind and from the lowest poses, by climbing from half-made bonds and by driving them. A second search with a learned potential proposed further paths. DFT followed the likeliest paths of the likeliest sorts, going by their tops and by how firmly their products are held. A product is its own path's, and a lower one may lie at another site. A saddle has a negative curvature in DFT, and was followed down on both sides. No barrier was searched for between the gas, the bound state and a path's own start. A lower path, or another reaction altogether, may exist.", "warnings": "The optimiser's points go through the program's interface for dynamics, which can warn of a trajectory's energy whenever the search jumps to an unrelated structure. A real change of electronic state at a given structure shows against its single point, and is then listed as a doubt.", "states": "All of these are r²SCAN+rVV10's, unless a key names another method. An atom's number is its place in the cell, and a bonded neighbour is any atom within about 1.3 times the sum of the covalent radii, which at a saddle can be a mere contact. Energies count from the surface before the step, with any arriving gas far away. An imaginary wavenumber is from DFT's curvature along a direction that the optimiser's model gave, so its size is a lower limit. A slab's gap and edges are those of the whole thin slab at its k-points, surface states and underside included, so they aren't the material's own. Where a molecule has no bound empty level, its LUMO is a state of its box. The dipole is the whole cell's, and is positive where its positive end is on top. Lists of vibrations hold the other atoms still, and so can give a smaller imaginary one. Positions are those of the molecule and the atoms that hold it, with the vacuum along +z."}, "known_errors": ["This method's transition states missed our check against measurements: r²SCAN+rVV10 put 18 of 19, mostly of small molecules on silicon and metals, lower against the gas than experiments do, and was off by 0.38 eV on average (76% of their mean size, or 3.7 decades in a rate at 250 °C), and rev-vdW-DF2 by 0.30 eV (59%). A second check judged r²SCAN+rVV10's mean errors by pass marks that we fixed beforehand. Its measurements are mostly of small molecules, and its desorptions mostly of weakly bound ones, near 200 K. The 55 free-energy barriers to desorption from metals were 22% off, mostly too high, which passes, but is no better than guessing one value for all (rev-vdW-DF2 was 30% off, mostly too low, and misses). Without Au and Ag r²SCAN+rVV10's error is 32%, which would miss. The 31 on bare oxides and graphite were 18% off, which passes (rev-vdW-DF2 was 29% off, and misses). The 20 prefactors of desorption were 1.5 decades off, mostly too high, which only just passes, but is no better than guessing one value for all. The 16 free-energy barriers to a first reaction on metals were 26% off, mostly too low, which misses (rev-vdW-DF2 was 26% off, mostly too low, and misses). The 14 free-energy barriers to a layer's decomposition on metals were 51% off, mostly too high, which misses, and is no better than guessing one value for all (rev-vdW-DF2 was 50% off, and misses). The worst was four times too high, in a perfect layer that left its fragments no free site, and 3 more layers gave no value. The 10 chances that a precursor reacts at a collision were 4.2 decades off, too high in 8, which misses, and is no better than guessing one value for all (rev-vdW-DF2 was 4.0 decades off, too high in 8, and misses). About half of those references are our estimates from the dose that saturates a face, whereas the calculation is for its best site. The 12 chances that H₂ or CH₄ reacts at a collision with a metal were 1.6 decades off, too high in 12, which passes (rev-vdW-DF2 was 1.0 decades off, too high in 10, and passes). The 43 full layers' densities were 27% off, which misses. On metals the outcome was right for 42 of 43 molecules that react on heating, and 18 of 27 that leave whole, which misses. Another 5 of its slowest cases hadn't ended. No rate was checked for a precursor of Mo, Ru or Hf, on a native oxide, or for any precursor on a layer.", "In r²SCAN+rVV10, 39 bound states moved by 0.02 eV on average (1% of the binding), and by 0.2 eV at most. The tops of 34 fastest reactions moved by 0.11 eV (11% of the barrier): four were lower by 0.1 to 0.5 eV, and three were higher, the worst by 0.8 and 1.2 eV. Once a slower reaction's top fell by 0.5 eV, which made it the fastest. Both searches share their potentials and their rules for sites, so they can miss the same path.", "Outside the rates, energies are electronic ones, extrapolated to no smearing, with no zero-point, thermal or entropy terms and no spin–orbit coupling. They hold for this slab and coverage, and the slab's size wasn't varied for this case.", "The face is one ideal slab, without steps, defects or impurities other than any that its description names, and it carries one such molecule in each cell.", "These are calculated steps on ideal slabs, and no forecast of whether or where a film grows, even where the methods agree. A rule that we built on such steps called 22 of 50 published cases of selective deposition rightly (44%), where always saying “no selectivity” gets 25.", "The Al₂O₃ slab isn't in its lowest form. The values here count from the slab as it was prepared, unless they say otherwise."], "doubts": ["This is one patch of 1.1 nm² of one glass, whose sites differ from each other and from other patches'."], "binding": {"value": {"quantity": "adsorption energy, which is negative where it binds. With its sign turned it's the barrier to desorption, if none lies in the way of adsorption", "eV": {"r²SCAN+rVV10": -1.09, "HSE06-D3(BJ)": -1.19, "optB88-vdW": -1.27, "rev-vdW-DF2": -1.0, "ωB97M-V": -1.11}, "agreement": "The slab's 5 methods with dispersion agree on the sign, and span 0.27 eV, or 25% of r²SCAN+rVV10's value."}, "relaxed_poses_above_the_lowest_in_r²SCAN+rVV10_eV": "0.00, 0.05, 0.08, 0.24, 0.28, 0.31. These are the relaxations' own energies, before any search for a lower magnetic state.", "held_by": "1 hydrogen bond between its N and the face's H", "shortest_distances_Å": {"its N to the face's H": 1.67}, "its_most_stretched_bond": "Si–N, by 3%", "states": {"the surface alone": {"bonded_neighbours_Å": {"Al89": "O90 1.82, O81 1.85, O71 1.85, O56 1.88, O78 1.93", "H101": "O100 0.96"}, "bader_charges_e": {"Al89": 2.59, "H101": 0.61}, "gap_eV": {"r²SCAN+rVV10": 4.59, "HSE06-D3(BJ)": 5.68}, "band_edges_from_the_vacuum_eV": {"r²SCAN+rVV10": {"highest_filled": -6.72, "lowest_empty": -2.14}, "HSE06-D3(BJ)": {"highest_filled": -7.6, "lowest_empty": -1.92}}, "dipole_e_Å": -0.24}, "the free molecule": {"bonded_neighbours_Å": {"Si112": "N127 1.73, C121 1.87, C117 1.87, C113 1.88", "H118": "C117 1.09", "N127": "C128 1.45, C126 1.46, Si112 1.73"}, "bader_charges_e": {"Si112": 3.02, "H118": -0.01, "N127": -1.53}, "homo_lumo_gap_eV": {"r²SCAN+rVV10": 4.64, "HSE06-D3(BJ)": 5.0}}, "the bound molecule": {"bonded_neighbours_Å": {"Al89": "O90 1.82, O81 1.85, O71 1.85, O56 1.88, O78 1.93", "H101": "O100 1.02", "Si112": "N127 1.78, C121 1.86, C117 1.87, C113 1.87", "H118": "C117 1.09", "N127": "C126 1.48, C128 1.48, Si112 1.78"}, "bader_charges_e": {"Al89": 2.59, "H101": 0.63, "Si112": 3.0, "H118": 0.01, "N127": -1.47, "sum over the atoms from the gas": 0.07}, "gap_eV": {"r²SCAN+rVV10": 3.95, "HSE06-D3(BJ)": 4.84}, "dipole_e_Å": 0.03}}, "vibrations": {"method": "r²SCAN+rVV10, harmonic, with imaginary wavenumbers written as negative", "moving_atoms": "C7H20NSi", "zero_point_energy_less_the_reactants_eV": 0.05, "wavenumbers_per_cm": [3122, 3114, 3106, 3104, 3102, 3101, 3094, 3093, 3092, 3087, 3060, 3024, 3019, 3017, 3017, 3010, 2994, 2965, 2951, 2606, 1518, 1505, 1500, 1496, 1491, 1478, 1462, 1455, 1452, 1446, 1443, 1435, 1416, 1400, 1394, 1375, 1341, 1316, 1276, 1268, 1266, 1253, 1205, 1164, 1127, 1112, 1082, 1048, 1023, 917, 903, 855, 847, 846, 815, 797, 770, 760, 690, 684, 663, 654, 564, 536, 407, 375, 313, 277, 256, 251, 227, 222, 203, 201, 185, 166, 150, 136, 131, 118, 96, 88, 69, 59, 41, 28, 25]}, "positions_Å": "O56 8.61 5.92 13.51; O71 8.86 6.74 15.95; O78 6.49 7.15 14.81; O81 6.05 4.72 14.91; Al89 7.64 5.63 15.10; O90 8.65 4.13 15.34; O100 7.62 1.57 16.42; H101 6.99 1.75 17.20; Si112 5.54 3.49 18.88; C113 5.06 3.66 20.68; H114 4.17 3.08 20.92; H115 4.84 4.71 20.91; H116 5.86 3.34 21.36; C117 7.01 4.59 18.50; H118 7.46 4.31 17.55; H119 6.67 5.63 18.43; H120 7.80 4.55 19.25; C121 4.13 4.03 17.80; H122 4.37 3.93 16.74; H123 3.93 5.09 17.98; H124 3.20 3.49 17.98; C125 8.02 1.65 19.88; C126 6.70 1.02 19.48; N127 5.93 1.80 18.49; C128 4.85 0.98 17.90; C129 3.73 0.58 18.85; H130 8.57 0.96 20.52; H131 8.65 1.88 19.01; H132 7.88 2.57 20.45; H133 6.89 0.03 19.03; H134 6.10 0.83 20.38; H135 4.44 1.53 17.05; H136 5.31 0.07 17.50; H137 4.10 0.00 19.70; H138 3.20 1.45 19.24; H139 3.01 -0.05 18.32"}, "reactions": [{"sort": "exchange of its NEt₂ with the face's O–H", "equation": "O–H* + SiMe₃(NEt₂) → O–SiMe₃* + HNEt₂", "reacting_bonds": {"where_the_path's_search_began": "at an OH bonded to two Al, with that group's own hydrogen", "bonds_to_form": ["H101–N127", "Si112–O100"], "bonds_to_break": ["O100–H101"], "bonds_free_to_break_or_stay": ["Si112–N127"]}, "outcome": "One saddle was found on the path.", "values": [{"quantity": "barrier, from the bound molecule to the highest saddle", "eV": {"r²SCAN+rVV10": 0.88, "HSE06-D3(BJ)": 0.98, "optB88-vdW": 0.9, "rev-vdW-DF2": 0.87, "ωB97M-V": 0.84}, "agreement": "The slab's 5 methods with dispersion span 0.14 eV, or 16% of r²SCAN+rVV10's value."}, {"quantity": "energy of the highest saddle, from the reactants apart", "eV": {"r²SCAN+rVV10": -0.22, "HSE06-D3(BJ)": -0.21, "optB88-vdW": -0.37, "rev-vdW-DF2": -0.13, "ωB97M-V": -0.28}, "agreement": "The slab's 5 methods with dispersion agree on the sign, and span 0.24 eV, or 109% of r²SCAN+rVV10's value."}, {"quantity": "reaction energy with all the products on the surface, from the reactants apart", "eV": {"r²SCAN+rVV10": -1.47, "HSE06-D3(BJ)": -1.57, "optB88-vdW": -1.6, "rev-vdW-DF2": -1.35, "ωB97M-V": -1.49}, "agreement": "The slab's 5 methods with dispersion agree on the sign, and span 0.25 eV, or 17% of r²SCAN+rVV10's value."}, {"quantity": "reaction energy with the by-product in the gas, from the reactants apart", "eV": {"r²SCAN+rVV10": -1.09, "HSE06-D3(BJ)": -1.16, "optB88-vdW": -1.12, "rev-vdW-DF2": -1.0, "ωB97M-V": -1.1}, "agreement": "The slab's 5 methods with dispersion agree on the sign, and span 0.16 eV, or 15% of r²SCAN+rVV10's value."}, {"quantity": "desorption energy of the by-product, which includes the surface's relaxation afterwards, with no barrier searched for", "eV": {"r²SCAN+rVV10": 0.38, "HSE06-D3(BJ)": 0.41, "optB88-vdW": 0.48, "rev-vdW-DF2": 0.35, "ωB97M-V": 0.39}, "agreement": "The slab's 5 methods with dispersion agree on the sign, and span 0.13 eV, or 34% of r²SCAN+rVV10's value."}], "notes": ["Where two minima follow each other on the path, the saddle between them wasn't located. They can differ in conformation or in bonding."], "states": [{"state": "the path's start", "is": "a minimum", "energy_eV": -1.07, "lengths_Å": {"H101–N127": 1.66, "Si112–O100": 3.67, "O100–H101": 1.02, "Si112–N127": 1.78}, "bonded_neighbours_Å": {"O100": "H101 1.02, Al84 1.81, Al75 1.85", "H101": "O100 1.02", "Si112": "N127 1.78, C117 1.86, C121 1.87, C113 1.87", "N127": "C126 1.48, C128 1.48, Si112 1.78"}, "bader_charges_e": {"O100": -1.56, "H101": 0.63, "Si112": 3.0, "N127": -1.48, "sum over the atoms from the gas": 0.08}, "gap_eV": {"r²SCAN+rVV10": 3.91, "HSE06-D3(BJ)": 4.8}, "dipole_e_Å": 0.03}, {"state": "the saddle", "is": "a saddle", "energy_eV": -0.22, "lengths_Å": {"H101–N127": 1.04, "Si112–O100": 2.28, "O100–H101": 2.18, "Si112–N127": 1.93}, "angles_deg": {"O100–H101–N127": 104, "Si112–N127–H101": 108, "H101–O100–Si112": 67, "N127–Si112–O100": 77}, "imaginary_wavenumber_per_cm": 58, "bonded_neighbours_Å": {"O100": "Al84 1.78, Al75 1.82, Si112 2.28", "H101": "N127 1.04", "Si112": "C117 1.86, C121 1.88, C113 1.92, N127 1.93, O100 2.28", "N127": "H101 1.04, C128 1.49, C126 1.51, Si112 1.93"}, "bader_charges_e": {"O100": -1.66, "H101": 0.49, "Si112": 2.96, "N127": -1.31}, "gap_eV": {"r²SCAN+rVV10": 4.63, "HSE06-D3(BJ)": 5.64}, "dipole_e_Å": 0.48}, {"state": "intermediate 1", "is": "a minimum", "energy_eV": -0.26, "lengths_Å": {"H101–N127": 1.04, "Si112–O100": 1.91, "O100–H101": 2.25, "Si112–N127": 2.03}}, {"state": "the path's end", "is": "a minimum", "energy_eV": -1.47, "lengths_Å": {"H101–N127": 1.02, "Si112–O100": 1.69, "O100–H101": 3.93, "Si112–N127": 4.53}, "bonded_neighbours_Å": {"O100": "Si112 1.69, Al84 1.83, Al75 1.90", "H101": "N127 1.02", "Si112": "O100 1.69, C113 1.86, C117 1.86, C121 1.86", "N127": "H101 1.02, C128 1.45, C126 1.46"}, "bader_charges_e": {"O100": -1.73, "H101": 0.4, "Si112": 3.04, "N127": -1.08}, "gap_eV": {"r²SCAN+rVV10": 2.89, "HSE06-D3(BJ)": 3.83}, "dipole_e_Å": -0.28}, {"state": "the surface after the step", "is": "a minimum", "lengths_Å": {"Si112–O100": 1.68}, "bonded_neighbours_Å": {"O100": "Si112 1.68, Al84 1.83, Al75 1.90", "Si112": "O100 1.68, C117 1.86, C113 1.86, C121 1.86"}, "bader_charges_e": {"O100": -1.72, "Si112": 3.04}, "gap_eV": {"r²SCAN+rVV10": 4.64, "HSE06-D3(BJ)": 5.71}, "band_edges_from_the_vacuum_eV": {"r²SCAN+rVV10": {"highest_filled": -6.64, "lowest_empty": -2.01}, "HSE06-D3(BJ)": {"highest_filled": -7.5, "lowest_empty": -1.79}}, "dipole_e_Å": -0.17}, {"state": "the leaving gas", "is": "a molecule of C₄H₁₁N", "lengths_Å": {"H101–N127": 1.02}, "bonded_neighbours_Å": {"H101": "N127 1.02", "N127": "H101 1.02, C126 1.45, C128 1.45"}, "bader_charges_e": {"H101": 0.33, "N127": -1.04}, "homo_lumo_gap_eV": {"r²SCAN+rVV10": 5.16, "HSE06-D3(BJ)": 5.59}}], "vibrations_at_its_top": {"method": "r²SCAN+rVV10, harmonic, with imaginary wavenumbers written as negative", "moving_atoms": "C7H21NO2Si", "zero_point_energy_less_the_reactants_eV": 0.16, "wavenumbers_per_cm": [3871, 3156, 3139, 3128, 3122, 3115, 3111, 3105, 3104, 3097, 3094, 3092, 3090, 3067, 3048, 3039, 3028, 3028, 3026, 3025, 3000, 1550, 1508, 1501, 1496, 1491, 1487, 1479, 1470, 1462, 1458, 1450, 1441, 1439, 1415, 1406, 1397, 1381, 1341, 1317, 1286, 1279, 1272, 1262, 1190, 1133, 1096, 1084, 1059, 1038, 919, 862, 852, 840, 828, 817, 802, 786, 749, 749, 707, 688, 658, 624, 591, 591, 573, 540, 498, 396, 354, 348, 329, 304, 303, 293, 283, 267, 256, 243, 233, 218, 209, 203, 176, 169, 162, 127, 124, 96, 77, 50, 44, 36, 22, -46]}, "positions_Å": {"the saddle": "Al75 9.01 2.46 15.90; Al84 8.09 0.03 15.76; O100 7.66 1.52 16.65; H101 8.76 2.31 18.36; Si112 6.39 1.68 18.54; C113 5.61 1.75 20.30; H114 5.61 2.73 20.78; H115 6.04 1.03 21.00; H116 4.56 1.46 20.17; C117 5.23 2.78 17.59; H118 4.67 3.45 18.25; H119 5.69 3.35 16.79; H120 4.50 2.13 17.10; C121 6.22 -0.18 18.31; H122 5.99 -0.46 17.28; H123 5.41 -0.53 18.94; H124 7.12 -0.74 18.59; C125 7.08 4.86 19.74; C126 7.94 4.07 18.78; N127 8.02 2.58 19.03; C128 8.61 2.28 20.36; C129 9.10 0.85 20.42; H130 7.17 5.91 19.48; H131 6.03 4.59 19.68; H132 7.41 4.75 20.78; H133 7.58 4.18 17.76; H134 8.97 4.43 18.79; H135 9.46 2.97 20.49; H136 7.88 2.49 21.14; H137 8.27 0.15 20.35; H138 9.81 0.65 19.62; H139 9.60 0.67 21.37", "the surface after the step": "Al75 9.15 2.49 15.88; Al84 8.12 -0.04 15.67; O100 7.65 1.52 16.52; Si112 6.80 1.76 17.95; C113 7.79 1.05 19.35; H114 8.81 1.43 19.31; H115 7.82 -0.04 19.31; H116 7.36 1.32 20.31; C117 6.57 3.60 18.15; H118 6.05 3.82 19.08; H119 7.54 4.11 18.18; H120 5.99 4.00 17.32; C121 5.17 0.88 17.78; H122 4.55 1.34 17.01; H123 4.61 0.91 18.72; H124 5.32 -0.18 17.54"}}, {"sort": "scission of its Si–NEt₂ bond", "equation": "SiMe₃(NEt₂) → SiMe₃* + NEt₂*", "reacting_bonds": {"where_the_path's_search_began": "with the molecule's Si brought to an OH bonded to one Al, and its N to an Al atom bonded to four O, across the bond between those", "bonds_to_form": ["Si112–O103", "N127–Al84"], "bonds_to_break": ["Si112–N127"], "bonds_free_to_break_or_stay": ["O103–Al84"]}, "outcome": "One saddle was found on the path. The product has a lower form, which a learned potential found and DFT relaxed, and the way to it wasn't calculated. The reaction energy is that form's.", "values": [{"quantity": "barrier, from the bound molecule to the highest saddle", "eV": {"r²SCAN+rVV10": 1.45, "HSE06-D3(BJ)": 1.57, "optB88-vdW": 1.59, "rev-vdW-DF2": 1.59, "ωB97M-V": 1.45}, "agreement": "The slab's 5 methods with dispersion span 0.14 eV, or 10% of r²SCAN+rVV10's value."}, {"quantity": "energy of the highest saddle, from the reactants apart", "eV": {"r²SCAN+rVV10": 0.36, "HSE06-D3(BJ)": 0.38, "optB88-vdW": 0.32, "rev-vdW-DF2": 0.59, "ωB97M-V": 0.34}, "agreement": "The slab's 5 methods with dispersion agree on the sign, and span 0.27 eV, or 75% of r²SCAN+rVV10's value."}, {"quantity": "reaction energy with all the products on the surface, from the reactants apart", "eV": {"r²SCAN+rVV10": -0.98, "HSE06-D3(BJ)": -1.03, "optB88-vdW": -1.09, "rev-vdW-DF2": -0.77, "ωB97M-V": -1.0}, "agreement": "The slab's 5 methods with dispersion agree on the sign, and span 0.32 eV, or 33% of r²SCAN+rVV10's value."}], "states": [{"state": "the saddle", "is": "a saddle", "energy_eV": 0.36, "lengths_Å": {"Si112–O103": 1.83, "N127–Al84": 1.99, "Si112–N127": 2.36, "O103–Al84": 1.87}, "angles_deg": {"N127–Si112–O103": 68, "Al84–O103–Si112": 111, "Si112–N127–Al84": 89, "O103–Al84–N127": 77}, "imaginary_wavenumber_per_cm": 97, "bonded_neighbours_Å": {"Al84": "O87 1.83, O100 1.84, O103 1.87, O77 1.91, N127 1.99", "O103": "H104 0.97, Si112 1.83, Al84 1.87", "Si112": "O103 1.83, C117 1.88, C113 1.88, C121 1.90, N127 2.36", "N127": "C128 1.47, C126 1.48, Al84 1.99, Si112 2.36"}, "bader_charges_e": {"Al84": 2.58, "O103": -1.49, "Si112": 2.95, "N127": -1.37, "sum over the atoms from the gas": 0.03}, "gap_eV": {"r²SCAN+rVV10": 3.12, "HSE06-D3(BJ)": 3.95}, "dipole_e_Å": -0.26}, {"state": "the settled product", "bonded_neighbours_Å": {"Al84": "O103 1.74, O87 1.81, O100 1.85, N127 1.82", "O103": "Si112 1.66, Al84 1.74", "Si112": "O103 1.66, C113 1.86, C121 1.87, C117 1.87", "N127": "C128 1.46, C126 1.47, Al84 1.82"}, "bader_charges_e": {"Al84": 2.56, "O103": -1.69, "Si112": 3.05, "N127": -1.48}, "gap_eV": {"r²SCAN+rVV10": 2.75, "HSE06-D3(BJ)": 3.62}, "dipole_e_Å": -0.27}]}], "rates": {"about": "Rates are by transition-state theory, from each named method's energies on r²SCAN+rVV10's structures, with a value for each temperature. The spread is the range of the methods' logarithms. rev-vdW-DF2 and optB88-vdW are close kin, so their agreement shows little. Gases are ideal, with their translation, rigid rotation, symmetry number and spin. Calculated vibrations are r²SCAN+rVV10's harmonic ones, of the whole molecule and of the surface's light atoms that it engages. A small imaginary one counts as real, and any under 50 cm⁻¹ is raised to that. Estimated vibrations come from a rule of ours, which turns a gas's rigid motions into soft vibrations and is fitted to calculated ones, so their prefactors are only typical ones. On 919 calculated states, most of them outside that fit, it misses the free energy's thermal part by 12% on average (about 13-fold in a rate at 280 °C), and by far more with bulky ligands, so it's shifted to match a like calculated state where there is one. Every site is taken to cover 0.2 nm², to match the calculated one, to ignore its neighbours and to trap each molecule that strikes it while it's empty. Desorption follows from that by detailed balance. “At once” marks a constant over kT/h, about 10¹³ s⁻¹, where this theory fails and no spread is given. A reaction's rate is how fast an unreacted site is converted for good, if that were its only reaction. A product can fall back until its by-product leaves, or until a further step uses it up, which is assumed to take a second. Only the time that a site spends unreacted is counted, so a rate can exceed that step's. The rate includes the wait for a molecule, so it can't exceed the collisions, and methods that all reach that limit may still differ on the barrier. Tunnelling, other conformers and a weakly bound molecule's free gliding are left out, so the spread isn't the whole error. These are single steps on an ideal face, and not rates of growth.", "celsius": [150, 250, 350, 450], "gas_pressure_Pa": 10, "log10_collisions_with_a_site_per_second": [4.3, 4.3, 4.2, 4.2], "the_whole_molecule": {"vibrations": "calculated", "entropy_of_adsorption_J_per_mol_K_at_250_C_and_1_bar": -208, "desorption": {"log10_prefactor_per_second_at_250_C": 18.9, "arrhenius_activation_energy_eV_at_250_C": {"r²SCAN+rVV10": 1.0, "rev-vdW-DF2": 0.9, "optB88-vdW": 1.17, "HSE06-D3(BJ)": 1.09, "ωB97M-V": 1.02}, "log10_rate_constant_per_second": {"r²SCAN+rVV10": [7.0, 9.3, 10.8, 11.9], "rev-vdW-DF2": [8.1, 10.2, 11.6, 12.6], "optB88-vdW": [4.9, 7.6, 9.4, 10.7], "HSE06-D3(BJ)": [5.9, 8.4, 10.1, 11.3], "ωB97M-V": [6.8, 9.1, 10.7, 11.8], "spread": [3.2, 2.6, 2.2, 1.9]}}, "log10_share_of_sites_taken_if_it_did_not_react": {"r²SCAN+rVV10": [-2.7, -5.0, -6.6, -7.7], "rev-vdW-DF2": [-3.8, -5.9, -7.4, -8.4], "optB88-vdW": [-0.7, -3.3, -5.2, -6.5], "HSE06-D3(BJ)": [-1.6, -4.1, -5.8, -7.1], "ωB97M-V": [-2.4, -4.8, -6.4, -7.6], "spread": [3.1, 2.6, 2.2, 1.9]}}, "reactions": [{"equation": "O–H* + SiMe₃(NEt₂) → O–SiMe₃* + HNEt₂", "vibrations": "calculated", "over_its_transition_state_from_the_bound_molecule": {"log10_prefactor_per_second_at_250_C": 11.1, "arrhenius_activation_energy_eV_at_250_C": {"r²SCAN+rVV10": 0.96, "rev-vdW-DF2": 0.95, "optB88-vdW": 0.97, "HSE06-D3(BJ)": 1.05, "ωB97M-V": 0.92}, "log10_rate_constant_per_second": {"r²SCAN+rVV10": [-0.3, 1.8, 3.3, 4.4], "rev-vdW-DF2": [-0.2, 1.9, 3.4, 4.4], "optB88-vdW": [-0.5, 1.7, 3.2, 4.3], "HSE06-D3(BJ)": [-1.5, 0.9, 2.5, 3.7], "ωB97M-V": [0.1, 2.2, 3.6, 4.7], "spread": [1.6, 1.3, 1.1, 1.0]}}, "log10_reverse_rate_constant_per_second": {"r²SCAN+rVV10": [-5.4, -2.4, -0.4, 1.0], "rev-vdW-DF2": [-5.0, -2.1, -0.2, 1.2], "optB88-vdW": [-5.1, -2.2, -0.2, 1.2], "HSE06-D3(BJ)": [-6.6, -3.4, -1.2, 0.3], "ωB97M-V": [-4.9, -2.1, -0.1, 1.3], "spread": [1.7, 1.3, 1.1, 1.0]}, "desorption_of_its_by_product": {"log10_rate_constant_per_second": {"r²SCAN+rVV10": ["at once", "at once", "at once", "at once"], "rev-vdW-DF2": ["at once", "at once", "at once", "at once"], "optB88-vdW": [12.3, "at once", "at once", "at once"], "HSE06-D3(BJ)": ["at once", "at once", "at once", "at once"], "ωB97M-V": ["at once", "at once", "at once", "at once"]}}, "log10_chance_that_a_colliding_molecule_reacts_before_it_leaves": {"r²SCAN+rVV10": [-7.3, -7.4, -7.5, -7.5], "rev-vdW-DF2": [-8.4, -8.3, -8.2, -8.1], "optB88-vdW": [-5.5, -5.9, -6.2, -6.4], "HSE06-D3(BJ)": [-7.4, -7.5, -7.5, -7.5], "ωB97M-V": [-6.6, -6.9, -7.0, -7.1], "spread": [2.9, 2.4, 2.0, 1.7]}, "log10_rate_per_site_per_second_if_it_were_the_only_reaction": {"r²SCAN+rVV10": [-3.0, -3.2, -3.2, -3.3], "rev-vdW-DF2": [-4.1, -4.0, -4.0, -3.9], "optB88-vdW": [-1.2, -1.6, -2.0, -2.2], "HSE06-D3(BJ)": [-3.1, -3.2, -3.3, -3.3], "ωB97M-V": [-2.3, -2.6, -2.8, -2.9], "spread": [2.9, 2.4, 2.0, 1.7]}}, {"equation": "SiMe₃(NEt₂) → SiMe₃* + NEt₂*", "note": "By r²SCAN+rVV10 at 350 °C its product mostly falls back, so its rate rests on the assumed further step, and would be higher if that is quicker.", "vibrations": "calculated and estimated", "over_its_transition_state_from_the_bound_molecule": {"log10_prefactor_per_second_at_250_C": 11.1, "log10_rate_constant_per_second": {"r²SCAN+rVV10": [-7.2, -3.7, -1.3, 0.4], "rev-vdW-DF2": [-8.8, -5.0, -2.4, -0.6], "optB88-vdW": [-8.8, -5.0, -2.4, -0.6], "HSE06-D3(BJ)": [-8.5, -4.8, -2.2, -0.4], "ωB97M-V": [-7.2, -3.7, -1.3, 0.4], "spread": [1.6, 1.3, 1.1, 1.0]}}, "log10_rate_per_site_per_second_if_it_were_the_only_reaction": {"r²SCAN+rVV10": [-9.8, -8.9, -9.8, -10.8], "rev-vdW-DF2": [-12.6, -11.0, -11.5, -12.2], "optB88-vdW": [-9.5, -8.4, -8.9, -10.0], "HSE06-D3(BJ)": [-10.1, -8.9, -9.4, -10.4], "ωB97M-V": [-9.6, -8.7, -9.6, -10.6], "spread": [3.1, 2.6, 2.6, 2.2]}}]}, "run_times": ["placing of the adsorbate's starts, by geometry alone: 7 s on 4 vCPUs (AMD EPYC).", "relaxations with a learned potential, and not DFT, 2 runs (139 atoms): 2 to 55 s each on one shared H100.", "anneals by molecular dynamics, and relaxations with a learned potential, and not DFT, 3 runs (123 to 139 atoms): 14 to 71 s each on one shared H100.", "search for poses with the learned potential PET-MAD-S 1.6.0 and D3 (139 atoms): 1,753 s on 16 vCPUs (Intel Xeon).", "r²SCAN+rVV10 relaxation, with the learned potential PET-MAD choosing the steps, 13 runs (111 to 139 atoms): 35 to 118 s each on 16 vCPUs (AMD EPYC, Intel Xeon).", "r²SCAN+rVV10 single point, with a search for lower electronic states, 15 runs (111 to 139 atoms): 40 to 157 s each on 16 vCPUs (AMD EPYC).", "r²SCAN+rVV10 relaxation of a molecule in the DFT code, with the learned potential PET-MAD choosing the steps, 2 runs (16 to 28 atoms): 54 to 57 s each on 8 vCPUs (AMD EPYC, Intel Xeon).", "r²SCAN+rVV10 single point of a molecule in the DFT code, with a search for lower electronic states, 2 runs (16 to 28 atoms): 73 s each on 8 vCPUs (AMD EPYC, Intel Xeon).", "search for the step's paths with the learned potential PET-MAD and D3(BJ), 2 runs (139 atoms): 7,200 to 8,678 s each on 16 vCPUs (AMD EPYC).", "first guesses at the step's saddles with the learned potential PET-MAD and D3(BJ), 2 runs (139 atoms): 903 to 1,165 s each on 16 vCPUs (AMD EPYC).", "searches for saddles and their ends with a learned potential, and not DFT, 6 runs (139 atoms): 53 to 605 s each on one shared H100.", "turning groups about their bonds, with no energies, 2 runs: 2 to 3 s each on 4 vCPUs (AMD EPYC).", "checks of the proposed structures with the learned potential PET-MAD and D3(BJ), 2 runs (139 atoms): 248 to 450 s each on 8 vCPUs (AMD EPYC).", "r²SCAN+rVV10 search for saddles and their ends in the DFT code, with the learned potential PET-MAD choosing the steps, 3 runs (139 atoms): 286 to 1,620 s each on 16 vCPUs (AMD EPYC, Intel Xeon).", "rev-vdW-DF2 single point of a molecule in the DFT code, with a search for lower electronic states, 2 runs (16 to 28 atoms): 54 to 63 s each on 8 vCPUs (Intel Xeon).", "optB88-vdW single point of a molecule in the DFT code, with a search for lower electronic states, 2 runs (16 to 28 atoms): 57 to 72 s each on 8 vCPUs (Intel Xeon).", "HSE06-D3(BJ) single point of a molecule in the DFT code, with a search for lower electronic states (28 atoms): 11 s on one H200.", "ωB97M-V single point of a molecule in the DFT code, with a search for lower electronic states (28 atoms): 15 s on one H200.", "HSE06-D3(BJ) single point of a molecule in the DFT code, with a search for lower electronic states (16 atoms): 53 s on 8 vCPUs (Intel Xeon).", "ωB97M-V single point of a molecule in the DFT code, with a search for lower electronic states (16 atoms): 145 s on 8 vCPUs (Intel Xeon).", "rev-vdW-DF2 single point, with a search for lower electronic states, 3 runs (111 to 139 atoms): 29 to 64 s each on 16 vCPUs (AMD EPYC).", "optB88-vdW single point, with a search for lower electronic states, 3 runs (111 to 139 atoms): 34 to 49 s each on 16 vCPUs (AMD EPYC, Intel Xeon).", "HSE06-D3(BJ) single point, with a search for lower electronic states, 3 runs (111 to 139 atoms): 14 to 16 s each on one H200.", "ωB97M-V single point, with a search for lower electronic states, 3 runs (111 to 139 atoms): 22 to 27 s each on one H200.", "rev-vdW-DF2 single points on 4 structures in the DFT code, with a search for lower electronic states (139 atoms): 140 s on 16 vCPUs (AMD EPYC).", "optB88-vdW single points on 4 structures in the DFT code, with a search for lower electronic states (139 atoms): 189 s on 16 vCPUs (AMD EPYC).", "HSE06-D3(BJ) single points on 4 structures in the DFT code, with a search for lower electronic states (139 atoms): 47 s on one H200.", "ωB97M-V single points on 4 structures in the DFT code, with a search for lower electronic states (139 atoms): 85 s on one H200.", "rev-vdW-DF2 single points on 3 structures in the DFT code, with a search for lower electronic states (139 atoms): 155 s on 16 vCPUs (AMD EPYC).", "optB88-vdW single points on 3 structures in the DFT code, with a search for lower electronic states (139 atoms): 161 s on 16 vCPUs (AMD EPYC).", "HSE06-D3(BJ) single points on 3 structures in the DFT code, with a search for lower electronic states (139 atoms): 35 s on one H200.", "ωB97M-V single points on 3 structures in the DFT code, with a search for lower electronic states (139 atoms): 64 s on one H200.", "r²SCAN+rVV10 force constants by finite differences in the DFT code, 13 runs (111 to 139 atoms): 58 to 1,499 s each on 16 vCPUs (AMD EPYC, Intel Xeon).", "r²SCAN+rVV10 force constants by finite differences in the DFT code, 2 runs (16 to 28 atoms): 977 to 4,028 s each on 8 vCPUs (Intel Xeon)."]}